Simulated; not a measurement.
{"material": "amorphous SiO₂/largely crystalline HfO₂ with an oxide layer of 50% Tb and 50% Zr", "family": "dipole layers between amorphous silica and largely crystalline hafnia", "design": {"dopant": "Zr", "codopant": "Tb", "share": 50}, "added_cations_1e14_per_cm2": {"Tb": 3.63, "Zr": 3.63}, "method": "Learned potentials made this structure. NEP89 quenched the two films, and PET-MAD relaxed them, and then, with every mass set to 25 u, melted the middle of the stack at 5000 K, held it at 3200 K for 4.5 ps, cooled it to 1400 K in 9 ps and then to 100 K, and relaxed it. r²SCAN in our DFT code at 500 eV (PAW, Γ point, dipole correction) then relaxed it for up to 12 steps, towards 0.12 eV/Å. Atoms tagged 0 stayed where the potentials put them, and those tagged 2 moved as one body. The undoped stacks' and crystalline oxides' values were calculated beforehand in our DFT code, with the same PAW files. A threshold shift is the vacuum step of a blank, which is the same stack with a layer of HfO₂, less this stack's. The learned potential is poor for open 4f shells, so it melted Y in place of Tb, and only the DFT relaxation tells the two apart. There Tb is trivalent, with its 4f electrons held in the core, so their levels are left out of the gap.", "check_against_measurements": "This method missed its check: for six elements, differences between mean shifts were 0.32 V off, where 0.25 was allowed and predicting no change gives 0.44. That supports a large change's direction, and not its size. The other quantities are unchecked. No measured shift was compared for Tb. No measured shift was compared for Zr.", "limits": "There is no silicon channel, gate metal or fixed charge, and the layer was put at the interface by hand. The potentials have no explicit long-range electrostatics. PET-MAD's energies favour large dipoles more than r²SCAN's do, so it probably exaggerates differences between layers. The slab's free faces can set its gap. The melt's height is fixed by an assumed volume for each oxide, which the added thickness mostly repeats.", "note": "This is one small glass. Its step scatters from glass to glass by 0.6 to 1.2 V, depending on the layer, so only the mean of many is a prediction. A state's shares are as our DFT code divides it among the atoms, and another division would give other shares.", "caution": "Some of these results are doubtful; see the notes after them.", "zero_of_the_shifts": "The blank only adds HfO₂ to HfO₂, which should shift nothing, yet its vacuum step lies 0.26 ± 0.05 V from that of the stack with no layer, for an unknown cause. So the zero of these shifts is unsure by about that much, and those from the blank were mostly more negative than the measured ones.", "threshold_shift_of_all_cells_V": {"mean": -0.348, "standard_error": 0.06, "cells": 125, "mean_from_the_stack_with_no_layer": -0.085}, "r2SCAN": {"vacuum_step_hafnia_less_silica_eV": -0.749, "slab_gap_eV": 4.024, "highest_filled_state_shares": {"O": 0.96, "Si": 0.0, "Hf": 0.04, "Zr": 0.0, "Tb": 0.0}, "lowest_empty_state_shares": {"O": 0.36, "Si": 0.01, "Hf": 0.09, "Zr": 0.53, "Tb": 0.01}, "threshold_shift_V": -0.771, "largest_force_left_eV_per_angstrom": 0.103, "dopants": {"Tb": {"effective_coordination_number": 5.41, "oxygen_bond_angstrom": 2.27, "share_of_its_oxygens_on_Si": 0.26, "share_of_its_oxygens_on_Hf": 0.74}, "Zr": {"effective_coordination_number": 5.35, "oxygen_bond_angstrom": 2.088, "share_of_its_oxygens_on_Si": 0.38, "share_of_its_oxygens_on_Hf": 0.71}}, "Si_O_Si_bridges": 42, "oxygens_on_one_Si": 12, "O_O_bonds": 0}, "structure_from_the_learned_potentials": {"cell_angstrom": [10.5, 10.5, 29.0], "elements": "O Si O Si O O O Si O O Si Si O O Si Si O Si O Si O O O O O O Si O O Si Si O Si O O O O O O O O O Si O Si Si Si Si O O O O O O O O Si Si O O O O Si Si O O Si O O O O Si O O Hf O Hf O O O O O O O Hf Hf O Hf O O O O O O O O O O O Hf O Hf O O O Hf Hf O Hf O Hf O O O O Hf O O O O O Hf Hf Hf O Hf O Hf O O O O O Hf Hf O Hf Hf Hf O Hf O Hf O O Zr Tb O O O O Tb Zr O O Tb O O O O O O Zr Zr Tb O", "tags": "1001101011100111000101100011100111001000000110010111100010001011001111101211211111111112221221112222222121112221222121212221111122212112222111221111111111111111111111", "positions_angstrom": [[4.369, 8.585, 10.656], [8.084, 5.656, 6.458], [2.458, 1.23, 7.655], [0.832, 1.055, 12.084], [4.053, 6.05, 9.803], [4.621, 7.228, 5.364], [2.429, 2.966, 9.721], [8.967, 0.831, 7.043], [3.209, 7.747, 18.216], [6.783, 9.191, 10.745], [2.84, 3.202, 11.26], [7.81, 8.662, 6.66], [7.625, 8.585, 8.293], [6.965, 6.046, 12.303], [3.017, 6.201, 11.051], [8.035, 8.664, 9.842], [8.011, 5.58, 8.087], [2.859, 3.557, 5.626], [8.404, 7.239, 6.132], [8.038, 4.842, 15.013], [5.014, 1.647, 7.101], [8.783, 6.274, 15.061], [1.131, 10.444, 13.226], [6.356, 9.006, 6.028], [0.539, 3.223, 7.823], [4.599, 8.04, 7.827], [5.624, 2.044, 11.043], [8.886, 4.845, 10.64], [4.136, 4.176, 14.315], [5.016, 5.669, 5.778], [3.93, 6.607, 8.253], [9.308, 9.505, 10.318], [1.238, 7.39, 9.074], [2.474, 4.754, 11.63], [9.648, 1.973, 6.094], [4.716, 5.544, 7.356], [0.964, 0.488, 10.549], [10.43, 6.488, 8.811], [6.643, 5.344, 5.694], [5.637, 10.237, 8.617], [2.336, 6.854, 8.011], [2.965, 3.714, 7.237], [6.07, 1.26, 8.248], [6.933, 2.086, 11.949], [5.39, 3.543, 15.147], [10.417, 3.417, 6.304], [4.815, 8.59, 6.298], [5.296, 9.759, 10.162], [9.85, 0.458, 8.337], [8.277, 7.137, 10.219], [5.264, 9.195, 13.844], [1.973, 2.229, 12.199], [1.758, 7.091, 10.588], [3.967, 4.629, 5.031], [7.546, 1.38, 7.601], [0.984, 8.976, 8.903], [10.097, 6.701, 14.146], [3.644, 0.997, 6.513], [3.87, 9.921, 6.082], [9.304, 4.615, 6.074], [4.435, 3.052, 11.477], [1.226, 3.705, 5.322], [8.963, 5.93, 9.38], [8.421, 5.421, 12.143], [8.76, 9.914, 6.255], [3.258, 1.998, 5.266], [0.064, 10.151, 9.519], [1.596, 10.236, 15.898], [6.01, 2.288, 9.483], [8.433, 4.22, 13.443], [9.833, 1.645, 12.205], [2.073, 2.758, 8.189], [9.627, 9.73, 16.927], [3.278, 9.18, 22.148], [10.29, 1.316, 19.646], [8.556, 7.821, 20.3], [1.526, 8.066, 22.433], [1.519, 7.755, 20.303], [1.352, 10.474, 19.822], [8.581, 5.308, 19.913], [1.058, 1.708, 17.892], [8.485, 10.492, 19.564], [5.125, 0.051, 19.836], [3.297, 10.484, 17.992], [3.228, 0.975, 19.875], [3.287, 6.495, 19.798], [4.746, 3.063, 16.56], [10.277, 0.153, 23.536], [8.526, 4.251, 23.962], [5.024, 4.25, 23.969], [10.394, 4.371, 18.082], [8.528, 1.445, 23.911], [1.529, 9.505, 23.96], [5.058, 2.56, 20.363], [6.904, 7.76, 18.262], [5.042, 5.282, 20.109], [10.276, 9.181, 22.146], [8.525, 9.503, 23.962], [5.026, 6.693, 23.912], [3.278, 5.4, 23.538], [10.274, 1.403, 21.951], [3.278, 0.15, 23.538], [1.523, 6.695, 23.905], [8.559, 2.571, 20.309], [1.522, 1.446, 23.908], [8.571, 8.816, 18.422], [10.348, 6.418, 19.9], [9.961, 1.702, 14.908], [6.777, 0.151, 23.538], [3.279, 3.931, 22.147], [8.525, 2.815, 22.436], [5.04, 7.779, 20.252], [6.772, 3.932, 22.148], [3.278, 1.404, 21.956], [5.027, 9.502, 23.965], [1.782, 3.813, 18.608], [6.771, 6.654, 21.956], [1.528, 5.267, 19.995], [6.774, 9.182, 22.146], [1.455, 2.565, 20.28], [10.276, 6.653, 21.952], [8.525, 8.066, 22.436], [6.775, 5.4, 23.54], [10.181, 10.129, 15.083], [6.689, 5.022, 18.223], [5.058, 3.815, 18.659], [4.033, 0.656, 15.155], [10.395, 2.792, 16.502], [1.529, 4.253, 23.962], [3.278, 6.654, 21.954], [5.03, 1.444, 23.914], [3.41, 2.445, 18.516], [8.528, 6.692, 23.906], [6.062, 0.146, 15.011], [6.751, 6.427, 19.829], [10.278, 3.929, 22.147], [5.026, 8.064, 22.437], [1.528, 2.815, 22.434], [10.277, 5.401, 23.535], [3.153, 7.38, 15.027], [6.78, 1.214, 19.906], [6.308, 10.025, 16.794], [5.026, 2.814, 22.438], [6.775, 1.406, 21.954], [1.863, 3.317, 16.292], [8.325, 3.81, 18.516], [2.926, 9.441, 14.264], [9.233, 2.009, 17.96], [3.648, 6.733, 12.462], [8.032, 0.112, 14.234], [6.441, 4.823, 15.188], [5.005, 8.982, 18.274], [2.851, 5.719, 14.188], [10.433, 8.243, 14.421], [6.324, 2.263, 14.613], [1.49, 9.058, 18.086], [10.208, 7.611, 18.292], [6.673, 2.474, 18.404], [4.944, 0.56, 11.066], [9.607, 6.428, 12.61], [8.643, 3.881, 16.154], [0.862, 5.71, 14.382], [2.972, 1.564, 16.632], [8.302, 1.952, 13.395], [5.658, 7.736, 12.294], [3.366, 5.004, 18.265]]}, "structure_after_r2SCAN": {"cell_angstrom": [10.5, 10.5, 29.0], "elements": "O Si O Si O O O Si O O Si Si O O Si Si O Si O Si O O O O O O Si O O Si Si O Si O O O O O O O O O Si O Si Si Si Si O O O O O O O O Si Si O O O O Si Si O O Si O O O O Si O O Hf O Hf O O O O O O O Hf Hf O Hf O O O O O O O O O O O Hf O Hf O O O Hf Hf O Hf O Hf O O O O Hf O O O O O Hf Hf Hf O Hf O Hf O O O O O Hf Hf O Hf Hf Hf O Hf O Hf O O Zr Tb O O O O Tb Zr O O Tb O O O O O O Zr Zr Tb O", "tags": "1001101011100111000101100011100111001000000110010111100010001011001111101211211111111112221221112222222121112221222121212221111122212112222111221111111111111111111111", "positions_angstrom": [[4.322, 8.73, 10.733], [8.084, 5.656, 6.458], [2.458, 1.23, 7.655], [0.922, 1.149, 11.955], [4.045, 6.136, 9.835], [4.621, 7.228, 5.364], [2.474, 2.946, 9.7], [8.967, 0.831, 7.043], [3.37, 8.175, 17.925], [6.782, 9.167, 10.741], [2.912, 3.264, 11.217], [7.81, 8.662, 6.66], [7.625, 8.585, 8.293], [6.974, 6.101, 12.194], [2.976, 6.238, 11.093], [8.04, 8.671, 9.844], [8.011, 5.58, 8.087], [2.859, 3.557, 5.626], [8.404, 7.239, 6.132], [8.042, 5.138, 14.832], [5.014, 1.647, 7.101], [8.673, 6.617, 14.878], [1.161, 10.527, 13.091], [6.356, 9.006, 6.028], [0.539, 3.223, 7.823], [4.599, 8.04, 7.827], [5.704, 2.179, 10.972], [8.968, 4.885, 10.616], [4.186, 4.311, 14.026], [5.016, 5.669, 5.778], [3.93, 6.607, 8.253], [9.316, 9.52, 10.32], [1.238, 7.393, 9.073], [2.418, 4.767, 11.53], [9.648, 1.973, 6.094], [4.716, 5.544, 7.356], [1.026, 0.527, 10.452], [10.43, 6.488, 8.811], [6.643, 5.344, 5.694], [5.637, 10.237, 8.617], [2.336, 6.854, 8.011], [2.965, 3.714, 7.237], [6.07, 1.26, 8.248], [7.072, 2.324, 11.771], [5.464, 3.755, 14.835], [10.417, 3.417, 6.304], [4.815, 8.59, 6.298], [5.325, 9.82, 10.203], [9.85, 0.458, 8.337], [8.292, 7.141, 10.186], [5.382, 9.286, 13.828], [2.123, 2.233, 12.162], [1.729, 7.125, 10.591], [3.967, 4.629, 5.031], [7.546, 1.38, 7.601], [0.984, 8.976, 8.903], [10.046, 6.987, 14.025], [3.644, 0.997, 6.513], [3.87, 9.921, 6.082], [9.304, 4.615, 6.074], [4.511, 3.175, 11.402], [1.226, 3.705, 5.322], [8.982, 5.939, 9.351], [8.475, 5.61, 12.03], [8.76, 9.914, 6.255], [3.258, 1.998, 5.266], [0.074, 10.154, 9.506], [1.741, 10.466, 15.672], [5.998, 2.368, 9.396], [8.552, 4.452, 13.345], [9.963, 1.835, 12.022], [2.073, 2.758, 8.189], [9.833, 10.204, 16.767], [3.431, 9.62, 21.836], [10.438, 1.744, 19.364], [8.71, 8.258, 19.998], [1.679, 8.505, 22.121], [1.66, 8.195, 19.978], [1.512, 10.952, 19.469], [8.738, 5.734, 19.639], [1.3, 2.21, 17.402], [8.634, 10.937, 19.273], [5.285, 0.487, 19.543], [3.472, 10.946, 17.696], [3.407, 1.429, 19.574], [3.45, 6.93, 19.495], [4.866, 3.32, 16.287], [10.43, 0.592, 23.224], [8.678, 4.69, 23.65], [5.177, 4.689, 23.658], [10.563, 4.878, 17.766], [8.681, 1.884, 23.599], [1.681, 9.944, 23.648], [5.21, 2.989, 20.048], [7.055, 8.151, 17.974], [5.19, 5.697, 19.808], [10.429, 9.62, 21.835], [8.678, 9.942, 23.65], [5.179, 7.133, 23.6], [3.431, 5.84, 23.226], [10.426, 1.843, 21.639], [3.431, 0.589, 23.227], [1.676, 7.134, 23.593], [8.704, 2.998, 20.011], [1.675, 1.885, 23.596], [8.701, 9.232, 18.149], [10.503, 6.824, 19.592], [10.141, 2.045, 14.697], [6.929, 0.59, 23.226], [3.432, 4.37, 21.835], [8.678, 3.254, 22.124], [5.196, 8.202, 19.952], [6.925, 4.371, 21.837], [3.431, 1.843, 21.644], [5.18, 9.941, 23.653], [1.942, 4.288, 18.292], [6.924, 7.094, 21.644], [1.71, 5.702, 19.705], [6.927, 9.622, 21.834], [1.566, 3.014, 19.936], [10.429, 7.092, 21.64], [8.678, 8.505, 22.124], [6.928, 5.839, 23.228], [10.31, 10.445, 14.881], [6.848, 5.441, 17.932], [5.226, 4.234, 18.362], [4.177, 0.874, 14.93], [10.583, 3.306, 16.154], [1.682, 4.692, 23.65], [3.43, 7.093, 21.642], [5.183, 1.884, 23.602], [3.541, 2.903, 18.237], [8.68, 7.131, 23.594], [6.203, 0.376, 14.783], [6.907, 6.836, 19.531], [10.43, 4.368, 21.835], [5.179, 8.503, 22.125], [1.681, 3.254, 22.123], [10.43, 5.84, 23.223], [3.09, 7.477, 15.025], [6.948, 1.64, 19.605], [6.57, 10.414, 16.581], [5.178, 3.253, 22.127], [6.928, 1.845, 21.642], [2.065, 3.997, 15.898], [8.497, 4.241, 18.238], [3.033, 9.554, 14.137], [9.495, 2.498, 17.692], [3.556, 6.758, 12.514], [8.191, 0.397, 14.045], [6.45, 5.069, 14.953], [5.166, 9.399, 18.003], [2.727, 5.709, 14.464], [10.408, 8.504, 14.346], [6.436, 2.497, 14.362], [1.606, 9.45, 17.802], [10.321, 7.996, 17.987], [6.852, 2.9, 18.105], [5.108, 0.665, 11.093], [9.601, 6.701, 12.479], [8.71, 4.22, 15.962], [0.722, 5.906, 14.338], [3.164, 1.954, 16.345], [8.446, 2.216, 13.203], [5.57, 7.71, 12.33], [3.543, 5.45, 17.933]]}, "notes_on_the_results": {"known_limit": "Where our DFT code holds a lanthanide's 4f shell in the core, it uses pslibrary's PAW files with an added f projector. That projector was set by agreement with VASP, so a repeat in VASP isn't wholly independent. "}, "run_times": ["melt and quench of 2 cells with the learned potential PET-MAD, 64 runs (166 atoms): 2,493 to 5,575 s each on 4 vCPUs (AMD EPYC, Intel Xeon).", "r²SCAN relaxation in our DFT code, 127 runs (166 atoms): 112 to 939 s each on 16 vCPUs (AMD EPYC, Intel Xeon).", "HSE06 single point in our DFT code, 4 runs (166 atoms): 434 to 899 s each on 16 vCPUs (AMD EPYC, Intel Xeon)."]}